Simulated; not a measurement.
{"formula": "Ba2SnSb2", "space_group": "Immm", "property": "relaxed structure and formation energy", "method": {"name": "r²SCAN+rVV10", "program": "dft"}, "notes": ["A learned potential took the relaxation's first steps, and DFT finished it. No distortion of lower symmetry was looked for, except any that an order of spins or orbitals brings, so the crystal may be unstable against one.", "The values with spin–orbit coupling rest on a further run, with no atom moved. All the others leave it out.", "The hull is built from a list of measured and predicted phases of these elements, in the same method. Most of those were relaxed by a learned potential and then loosely by DFT, which in a few left the potential's cell as it was.", "The states at the Fermi level are averaged over about 0.1 eV.", "The formation energy is relative to bcc Ba, grey Sn and rhombohedral Sb."], "structure": {"cell": {"a": 4.83, "b": 7.224, "c": 10.221}, "sites": [["Ba", "4i", 0, 0, 0.2828], ["Sn", "2b", 0, 0.5, 0.5], ["Sb", "4g", 0, 0.2946, 0]], "relaxed_in": "r²SCAN+rVV10", "before_relaxation": {"source": "a calculated one, made by putting other elements into a structure from the Materials Project or the Crystallography Open Database and relaxing it with the learned potential PET-OMat", "space_group": "Immm", "cell": {"a": 4.971, "b": 7.176, "c": 10.237}, "sites": [["Ba", "4i", 0, 0, 0.2882], ["Sn", "2b", 0, 0.5, 0.5], ["Sb", "4g", 0, 0.2866, 0]]}}, "values": {"formation_energy_eV_per_atom": -0.962, "energy_above_hull_meV_per_atom": 36, "cohesive_energy_eV_per_atom": 3.66, "band_gap_eV": 0.0, "states_at_fermi_level_per_eV_per_atom": 0.4, "unenhanced_sommerfeld_coefficient_mJ_per_K2_per_mol_of_atoms": 0.94, "density_g_per_cm3": 5.93, "volume_Å3_per_atom": 35.67, "magnetic_order": "none", "formation_energy_with_spin_orbit_eV_per_atom": -0.965, "band_gap_with_spin_orbit_eV": 0.0, "states_at_fermi_level_with_spin_orbit_per_eV_per_atom": 0.41, "dimensions_of_bonding": 3, "is_polar": false, "nearest_neighbours_Å": {"Sb–Sb": 2.97, "Sn–Sb": 3.22, "Ba–Sb": 3.59}, "neighbours": {"Ba": "6 Sb (2 at 3.59 and 4 at 3.60 Å), 4 Sn (2 at 3.77 and 2 at 4.24 Å) and 5 Ba (4 at 4.40 and 1 at 4.44 Å)", "Sn": "4 Sb at 3.22 Å and 8 Ba (4 at 3.77 and 4 at 4.24 Å)", "Sb": "1 Sb at 2.97 Å, 2 Sn at 3.22 Å and 6 Ba (2 at 3.59 and 4 at 3.60 Å)"}, "lowest_mixture_of_other_formulas": [{"formula": "Ba5Sn2Sb6", "space_group": "Pbam", "share_of_atoms": 0.743, "formation_energy_eV_per_atom": -0.99, "structure_is_by_analogy": true}, {"formula": "Ba5Sb4", "space_group": "Cmce", "share_of_atoms": 0.129, "formation_energy_eV_per_atom": -1.316, "structure_is_from": "the Materials Project"}, {"formula": "BaSn2", "space_group": "P-3m1", "share_of_atoms": 0.129, "formation_energy_eV_per_atom": -0.726, "structure_is_from": "the Materials Project"}], "energy_above_that_mixture_meV_per_atom": 36}, "notes_on_the_results": {"notes": ["Another structure of this formula, one from Alexandria in space group Cmc2_1, lies 32 meV per atom below the crystal. That structure has a formation energy of −0.995 eV per atom and 37.8 Å³ per atom, and is listed with 10 atoms in its primitive cell. On its own mesh of k-points, that structure's gap is 0.2 eV in r²SCAN+rVV10 (a full calculation, which looks between those k-points, may find it up to 1 eV narrower, or closed).", "No moments survive from a start with parallel spins."], "on_the_method": {"known_error": "On compounds with a large volume per atom in our tests, it missed measured formation enthalpies by 0.06 eV per atom and volumes by 1.7% on average. Its competing phases and elements may have used any of our builds. Put on one zero, their energies agreed within 0.13 meV per atom in nine of ten, but about one magnetic run in fifty ended in another state."}}, "run_times": {"relaxation_and_ground_state": ["The learned potential PET-MAD, first guess at the structure, which DFT may not use (5 atoms): 9 s on 4 vCPUs (Intel Xeon).", "r²SCAN+rVV10 single point, 3 runs (5 atoms): from 6 s (192 k-points, spin-polarised, light settings) to 9 s (72 k-points, spin-polarised) on 4 vCPUs, summing to 21 s.", "r²SCAN+rVV10 relaxation, 2 runs (5 atoms): 31 s (240 k-points, 6 steps) and 35 s (576 k-points, 5 steps) on 4 vCPUs (Intel Xeon Platinum 8488C).", "r²SCAN+rVV10 single point with band energies (5 atoms, 256 k-points, bands at 228 k-points): 21 s on 4 vCPUs (Intel Xeon 6975P-C).", "r²SCAN+rVV10 single point with density of states (5 atoms, 128 k-points, 1,024-point k-mesh for the density of states): 9 s on 4 vCPUs (AMD EPYC 9R45).", "r²SCAN+rVV10+SOC single point with density of states (5 atoms, 128 k-points, 1,024-point k-mesh for the density of states): 39 s on 4 vCPUs (Intel Xeon 6975P-C).", "Together these used 11 vCPU-minutes."]}}